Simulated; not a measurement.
{"series": "Na adatoms on faces of Mo", "what_changes": "the face", "about": "These values are gathered from the members' own records, and the series may have further members that aren't given here. A pair of members is compared in the methods that have both. The methods disagree on it if two put it in opposite orders, each by more than any stated margin, and it's otherwise too close to tell if one is within that margin. Signs are counted likewise. A percentage is null where the mean size is within the margin. Agreement between methods doesn't show that they're right.", "quantities": [{"quantity": "barrier for hopping, in the easiest direction, in eV", "methods_and_checks": ["Plane-wave PAW in the DFT code. Sites and paths were searched on a learned potential that was corrected to each member's first method, and were converged in every semilocal one, while any hybrid's values are single points. A barrier for hopping is the highest saddle on the lowest route that was found from the adatom's lowest site to a copy of it, less that site's energy. On flat faces, mostly of metals, r²SCAN+rVV10's barriers have a median error of 26% against 87 measurements, which misses our mark of 20%."], "members": [{"member": "Mo(100)", "note": "Its own record lists a doubt.", "PBEsol": 0.119, "r²SCAN+rVV10": 0.099, "RPBE": 0.111}, {"member": "Mo(110)", "r²SCAN+rVV10": 0.034, "PBEsol": 0.041, "RPBE": 0.038}, {"member": "Mo(211)", "note": "Its own record lists a doubt.", "r²SCAN+rVV10": 0.049, "PBEsol": 0.055, "RPBE": 0.052}], "agreement": {"margin": 0.02, "all methods": {"on_each_member's_sign": {"agree": 3, "disagree": 0}, "on_each_pair's_order": {"agree": 2, "disagree": 0, "too_close_to_tell": 1}}, "r²SCAN+rVV10 against PBEsol": {"on_each_member's_sign": {"agree": 3, "disagree": 0}, "on_each_pair's_order": {"agree": 2, "disagree": 0, "too_close_to_tell": 1}, "mean_difference": -0.011, "mean_absolute_difference_as_percent_of_the_mean_size": 15.3, "mean_absolute_difference_in_changes_between_members_as_percent_of_their_mean_size": 17.9}, "RPBE against PBEsol": {"on_each_member's_sign": {"agree": 3, "disagree": 0}, "on_each_pair's_order": {"agree": 2, "disagree": 0, "too_close_to_tell": 1}, "mean_difference": -0.00467, "mean_absolute_difference_as_percent_of_the_mean_size": 6.5, "mean_absolute_difference_in_changes_between_members_as_percent_of_their_mean_size": 6.4}}}, {"quantity": "adsorption energy, in eV", "methods_and_checks": ["Plane-wave PAW in the DFT code. Sites and paths were searched on a learned potential that was corrected to each member's first method, and were converged in every semilocal one, while any hybrid's values are single points. An adsorption energy is from the clean slab and the free atom, and is negative where the atom binds. Against 26 measured adsorption energies of metal atoms, nearly all on metals, r²SCAN+rVV10's median error is 26% (0.53 eV; always guessing the measured median gives 15%), and it binds too strongly in 21. That misses our mark of 10%."], "members": [{"member": "Mo(100)", "note": "Its own record lists a doubt.", "PBEsol": -1.989, "r²SCAN+rVV10": -2.018, "RPBE": -1.675}, {"member": "Mo(110)", "r²SCAN+rVV10": -2.248, "PBEsol": -2.176, "RPBE": -1.843}, {"member": "Mo(211)", "note": "Its own record lists a doubt.", "r²SCAN+rVV10": -2.154, "PBEsol": -2.108, "RPBE": -1.769}], "agreement": {"margin": 0.02, "all methods": {"on_each_member's_sign": {"agree": 3, "disagree": 0}, "on_each_pair's_order": {"agree": 3, "disagree": 0}}, "r²SCAN+rVV10 against PBEsol": {"on_each_member's_sign": {"agree": 3, "disagree": 0}, "on_each_pair's_order": {"agree": 3, "disagree": 0}, "mean_difference": -0.049, "mean_absolute_difference_as_percent_of_the_mean_size": 2.3, "mean_absolute_difference_in_changes_between_members_as_percent_of_their_mean_size": 23.0}, "RPBE against PBEsol": {"on_each_member's_sign": {"agree": 3, "disagree": 0}, "on_each_pair's_order": {"agree": 3, "disagree": 0}, "mean_difference": 0.329, "mean_absolute_difference_as_percent_of_the_mean_size": 15.7, "mean_absolute_difference_in_changes_between_members_as_percent_of_their_mean_size": 13.4}}}]}